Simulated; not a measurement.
{"reaction": "Se(OiPr)2 + H2O → Se(OH)(OiPr) + iPrOH", "what": "Exchange of OiPr in diisopropoxoselenium with H2O, in the gas", "ligands": {"OiPr": "isopropoxo", "OH": "hydroxo"}, "about": "Each species is calculated as one uncharged molecule in vacuum, in its lowest form found, whatever its form in a real solid, liquid or vapour. Molecules are chosen to fill series, and some have never been made.", "series": ["Exchange of OiPr in M(OiPr)2 with H2O, in the gas", "Exchange of X in SeX2 with H2O, in the gas"], "method": {"program": "The DFT code, in Gaussian basis sets, with all electrons and scalar relativity (X2C).", "structures": "Shapes, conformers and spins were searched with the learned potential OrbMol-v2. The lowest few of each spin were then relaxed in PBE0-D3(BJ), which also gave the harmonic vibrations. That used x2c-TZVPPall on C and H, and the energies' basis on other atoms.", "energies": "Single points on those structures, each with a search for lower electronic states, in x2c-TZVPPall (quadruple zeta from K on) with added diffuse functions, and with no counterpoise correction. Open shells are unrestricted, and so is a singlet where that lowers it. Each species has the spin that is lowest in ωB97M-V, which is the main method. ωB97M(2) is a double hybrid.", "CCSD(T)": "On restricted Hartree–Fock orbitals, in x2c-TZVPPall, plus MP2's change on going to x2c-QZVPPall with added diffuse functions. Hf to Hg instead have cc-pwCVTZ-PP and cc-pwCVQZ-PP, with core potentials. The valence is correlated, with any shells just under it, and the rest is frozen. It isn't extrapolated to a complete basis.", "thermal_terms": "An ideal gas at 1 bar, of rigid rotors with PBE0-D3(BJ)'s unscaled harmonic vibrations. The entropy of modes under about 100 cm⁻¹ is damped by Grimme's formula. Only one conformer counts, so entropies and free energies of floppy molecules are rough. All the methods share these terms, and the spin–orbit shift.", "charges_and_bond_orders": "Intrinsic charges and spin populations come from the DFT code's own form of intrinsic atomic orbitals, and bond orders are Wiberg–Mayer indices in similar orbitals.", "spin_orbit_coupling": "Only degenerate radicals' first-order lowering is counted, from their PBE0 orbitals, or for a free atom from the DFT code's built-in PBE atom."}, "check_against_measurements": "This reaction counts as unchecked, as the check had too few cases like it. On 30 measured exchange enthalpies (nearly all the mean, per ligand, of replacing all of a centre's halides, methyls or hydrides with HF or water), ωB97M-V is off by a mean of 5 kJ/mol (11%), and passes the marks that were set beforehand.", "check_of_the_search": "Of 139 random reactions that were searched again, with 2.5 times the effort and other random starts, 0 of 263 species and 2 of 32 saddles came out over 4 kJ/mol lower. The largest fall in a barrier was 41 kJ/mol (13%). The reaction enthalpies moved by a mean of 0.1 kJ/mol (0.04%). That leaves out 1 whose repeat hadn't ended.", "products_less_reactants": {"enthalpy_at_298_K_kJ_per_mol": {"ωB97M-V": 16.5, "PBE0-D3(BJ)": 15.7, "r²SCAN-D4": 16.5, "ωB97M(2)": 19.9, "CCSD(T)": 21.8}, "agreement": "The 5 values agree on its sign. They span 6 kJ/mol, or 37% of ωB97M-V's.", "its_parts_kJ_per_mol": {"ωB97M-V electronic energy": 14.3, "spin–orbit shift": 0.0, "PBE0-D3(BJ) zero-point energy": 6.1, "heating to 298 K": -4.0}, "PBE0-D3(BJ)_entropy_at_298_K_J_per_mol_K": 42, "ωB97M-V_Gibbs_energy_at_1_bar_kJ_per_mol": {"298 K": 4, "500 K": -6, "700 K": -15}, "D3(BJ)_dispersion's_part_of_PBE0's_value_kJ_per_mol": 8.6}, "barrier": {"path": "One step, in the reactant's spin, in which one molecule of the co-reactant binds to the centre, and passes a hydrogen to the leaving ligand's donor atom. No other mechanism was searched, and one may be faster. Any complex of the two reactants isn't calculated here. Where a Lewis acid meets a base such as NH3 or H2O, the barrier from their complex can be higher by 100 kJ/mol or more.", "search": "It's the lowest found in 40 tries with the learned potential OrbMol-v2, refined in PBE0-D3(BJ). It was followed downhill to both sides in PBE0-D3(BJ) too.", "check_against_measurements": "This kind of step is unchecked, as the check had no such case. A check on 9 measured activation energies (of β-hydride elimination from alkyls of B, Al and Ga, and of the decay of SiH4, Si2H6 and GeH4) missed its marks, as only 5 gave a saddle in PBE0. With ωB97M-V added for such saddles, 9 of the same cases give one, and ωB97M-V is off by a mean of 10 kJ/mol (6.3%), and most on Si2H6, whose saddle lies under its products. Its changes between like molecules are 83% off, and too few are clear for a verdict.", "from_the_separate_reactants_to_the_saddle_without_tunnelling": {"enthalpy_at_298_K_kJ_per_mol": {"ωB97M-V": 118.9, "PBE0-D3(BJ)": 111.7, "r²SCAN-D4": 99.1, "ωB97M(2)": 122.4, "CCSD(T)": 126.0}, "agreement": "The 5 values agree on its sign. They span 27 kJ/mol, or 23% of ωB97M-V's.", "its_parts_kJ_per_mol": {"ωB97M-V electronic energy": 115.4, "spin–orbit shift": 0.0, "PBE0-D3(BJ) zero-point energy": 8.9, "heating to 298 K": -5.4}, "PBE0-D3(BJ)_entropy_at_298_K_J_per_mol_K": -151, "ωB97M-V_Gibbs_energy_at_1_bar_kJ_per_mol": {"298 K": 164, "500 K": 195, "700 K": 227}, "D3(BJ)_dispersion's_part_of_PBE0's_value_kJ_per_mol": -7.5}, "saddle_in_PBE0-D3(BJ)": {"imaginary_wavenumber_cm⁻¹": 112, "breaking": [{"bond": "O–H", "length_Å": 1.709, "order": 0.12}, {"bond": "Se–O", "length_Å": 2.202, "order": 0.34}], "forming": [{"bond": "O–H", "length_Å": 0.985, "order": 0.7}, {"bond": "Se–O", "length_Å": 1.978, "order": 0.62}], "moving_hydrogen's_intrinsic_charge_e": 0.4, "centre's_intrinsic_charge_e": 0.66, "atoms_Å": "Se 0.000 0.000 0.000; C 2.735 2.632 -1.496; C 1.377 2.258 -0.938; C 0.852 3.296 0.034; O 1.517 0.995 -0.291; H 3.467 2.703 -0.689; H 3.083 1.883 -2.209; H 2.688 3.596 -2.005; H 0.670 2.149 -1.769; H -0.117 2.993 0.432; H 0.731 4.263 -0.460; H 1.549 3.417 0.866; C 1.734 -2.508 -1.864; C 1.651 -1.110 -2.430; C 1.837 -1.049 -3.930; O 0.385 -0.502 -2.109; H 2.722 -2.930 -2.055; H 0.992 -3.162 -2.330; H 1.564 -2.499 -0.787; H 2.382 -0.467 -1.936; H 1.095 -1.667 -4.440; H 2.829 -1.418 -4.198; H 1.741 -0.025 -4.289; O -1.371 -1.269 -0.648; H -0.339 -1.162 -2.005; H -2.143 -0.735 -0.851"}}, "rates": {"method": "Transition-state theory for this one path, with no tunnelling or recrossing, for a free precursor molecule in 100 Pa of the co-reactant. It's capped where the step or its reverse would outrun the collisions of hard spheres 5 Å across. Where the two bind by over about 90 kJ/mol, most of the precursor can be held as their complex, and reacts more slowly than this. It's the forward rate alone, in the high-pressure limit, so a small molecule at a reactor's pressure can be far slower, and a surface far faster. The rates aren't checked against measurements, and an error of 10 kJ/mol changes one 8-fold at 300 °C. The methods share their entropies, whose error can be tenfold too, and isn't in the spread.", "200 °C": {"log10_of_the_rate_per_s": {"ωB97M-V": -11.1, "PBE0-D3(BJ)": -10.3, "r²SCAN-D4": -8.9, "ωB97M(2)": -11.5, "CCSD(T)": -11.9}, "spread_across_methods_in_powers_of_ten": 3.0, "in_ωB97M-V": {"set_by": "the saddle", "ΔH_kJ_per_mol": 119, "log10_of_the_prefactor_of_exp(−ΔH/RT)_per_s": 2.0}}, "300 °C": {"log10_of_the_rate_per_s": {"ωB97M-V": -8.8, "PBE0-D3(BJ)": -8.1, "r²SCAN-D4": -7.0, "ωB97M(2)": -9.1, "CCSD(T)": -9.4}, "spread_across_methods_in_powers_of_ten": 2.4, "in_ωB97M-V": {"set_by": "the saddle", "ΔH_kJ_per_mol": 119, "log10_of_the_prefactor_of_exp(−ΔH/RT)_per_s": 2.1}}, "400 °C": {"log10_of_the_rate_per_s": {"ωB97M-V": -7.1, "PBE0-D3(BJ)": -6.6, "r²SCAN-D4": -5.6, "ωB97M(2)": -7.4, "CCSD(T)": -7.7}, "spread_across_methods_in_powers_of_ten": 2.1, "in_ωB97M-V": {"set_by": "the saddle", "ΔH_kJ_per_mol": 119, "log10_of_the_prefactor_of_exp(−ΔH/RT)_per_s": 2.1}}}, "species": [{"species": "Se(OiPr)2", "name": "diisopropoxoselenium", "formula": "C6H14O2Se", "spin": "singlet", "starts_relaxed": {"by the learned potential": 32, "by DFT, until clearly higher": 3}, "in_PBE0-D3(BJ)": {"bonds_to_the_centre": [{"ligand": "OiPr", "count": 2, "distances_Å": {"Se–O": 1.777}, "bond_order": 0.88, "relaxed_force_constant_N_per_m": 349, "ligand's_intrinsic_charge_e": -0.33}], "angles_degrees": {"O–Se–O": [104]}, "centre's_charge_e": {"intrinsic": 0.66, "Bader": 0.97}, "dipole_moment_D": 0.61, "highest_filled_level_eV": -6.26, "orbital_gap_eV": 5.7, "zero_point_energy_kJ_per_mol": 516.7, "entropy_at_298_K_J_per_mol_K": 451, "strongest_harmonic_infrared_bands_[cm⁻¹,km/mol]": [[681, 76], [854, 93], [957, 119], [1140, 156], [3135, 110]], "atoms_Å": "Se 0.000 0.000 0.000; C -1.145 0.346 -3.170; C -0.183 1.257 -2.439; C -0.213 2.675 -2.959; O -0.522 1.340 -1.043; H -2.165 0.724 -3.079; H -0.887 0.299 -4.230; H -1.113 -0.664 -2.760; H 0.833 0.854 -2.519; H -1.215 3.096 -2.855; H 0.485 3.305 -2.407; H 0.060 2.695 -4.016; C -3.070 -2.453 0.716; C -2.446 -1.079 0.644; C -3.388 -0.038 0.080; O -1.281 -1.217 -0.189; H -3.955 -2.432 1.355; H -2.364 -3.179 1.120; H -3.374 -2.784 -0.280; H -2.117 -0.769 1.642; H -4.274 0.051 0.712; H -2.903 0.937 0.024; H -3.707 -0.323 -0.925"}}, {"species": "H2O", "name": "water", "formula": "H2O", "smiles": "O", "spin": "singlet"}, {"species": "Se(OH)(OiPr)", "name": "hydroxo(isopropoxo)selenium", "formula": "C3H8O2Se", "spin": "singlet", "starts_relaxed": {"by the learned potential": 32, "by DFT, until clearly higher": 3}, "in_PBE0-D3(BJ)": {"bonds_to_the_centre": [{"ligand": "OH", "count": 1, "distances_Å": {"Se–O": 1.789}, "bond_order": 0.89, "relaxed_force_constant_N_per_m": 355, "ligand's_intrinsic_charge_e": -0.34}, {"ligand": "OiPr", "count": 1, "distances_Å": {"Se–O": 1.771}, "bond_order": 0.9, "relaxed_force_constant_N_per_m": 366, "ligand's_intrinsic_charge_e": -0.32}], "angles_degrees": {"O–Se–O": [100]}, "centre's_charge_e": {"intrinsic": 0.67, "Bader": 0.97}, "dipole_moment_D": 0.64, "highest_filled_level_eV": -6.39, "orbital_gap_eV": 5.55, "zero_point_energy_kJ_per_mol": 295.7, "entropy_at_298_K_J_per_mol_K": 377, "strongest_harmonic_infrared_bands_[cm⁻¹,km/mol]": [[462, 70], [666, 109], [958, 67], [1140, 71], [3851, 90]], "atoms_Å": "Se 0.000 0.000 0.000; O -0.317 1.726 -0.344; H -0.808 2.083 0.402; C -0.935 -2.180 -2.354; C -1.701 -0.948 -1.926; C -3.189 -1.074 -2.152; O -1.535 -0.718 -0.512; H -1.051 -2.349 -3.426; H 0.130 -2.064 -2.145; H -1.304 -3.058 -1.821; H -1.323 -0.070 -2.461; H -3.706 -0.171 -1.828; H -3.397 -1.234 -3.212; H -3.587 -1.922 -1.591"}}, {"species": "iPrOH", "name": "isopropanol", "formula": "C3H8O", "smiles": "CC(C)O", "spin": "singlet"}], "run_times": ["search over shapes, conformers and spins, with the learned potential OrbMol-v2, 4 runs (3 to 23 atoms): 13 to 208 s each on 4 vCPUs (AMD EPYC).", "PBE0-D3(BJ) relaxations and vibrations, in the DFT code, 2 runs (14 to 23 atoms): 175 to 356 s each on 8 vCPUs (AMD EPYC).", "single points in four functionals, with PBE0's charges and bond orders, in the DFT code, 2 runs (14 to 23 atoms): 82 to 216 s each on 8 vCPUs (AMD EPYC).", "PBE0-D3(BJ) relaxations and vibrations, in the DFT code, 2 runs (3 to 12 atoms): 7 to 21 s each on 4 vCPUs (AMD EPYC).", "single points in four functionals, with PBE0's charges and bond orders, in the DFT code, 2 runs (3 to 12 atoms): 13 to 40 s each on 4 vCPUs (AMD EPYC).", "CCSD(T) in a triple-zeta basis, and MP2 in a quadruple-zeta one, in the DFT code, 2 runs (23 to 26 atoms): 23 to 37 s each on one H200.", "CCSD(T) in a triple-zeta basis, and MP2 in a quadruple-zeta one, in the DFT code (3 atoms): 3 s on 4 vCPUs (AMD EPYC).", "CCSD(T) in a triple-zeta basis, and MP2 in a quadruple-zeta one, in the DFT code (14 atoms): 100 s on 16 vCPUs (AMD EPYC).", "CCSD(T) in a triple-zeta basis, and MP2 in a quadruple-zeta one, in the DFT code (12 atoms): 17 s on 8 vCPUs (AMD EPYC).", "search for the saddle point, with the learned potential OrbMol-v2 (26 atoms): 563 s on 4 vCPUs (Intel Xeon).", "PBE0-D3(BJ) saddle search and vibrations, in the DFT code (26 atoms): 484 s on 16 vCPUs (AMD EPYC).", "single points in four functionals, with PBE0's charges and bond orders, in the DFT code (26 atoms): 236 s on 16 vCPUs (AMD EPYC)."]}